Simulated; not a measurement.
{"formula": "BiInAl2S6", "space_group": "C2/c", "property": "Seebeck coefficient against doping and temperature", "of": {"carriers": "electrons"}, "method": {"name": "Boltzmann equation at a constant relaxation time, on r²SCAN's bands with spin–orbit coupling", "program": "The DFT code and BoltzTraP2 26.3.1", "known_error": "In our only tests with gaps over 1 eV in r²SCAN, on three oxides and TiCoSb, whose gaps reach 2.2 eV, it fell short of all 14 measured coefficients, typically by a third."}, "notes": ["BoltzTraP2 interpolated the bands from 209 k-points that symmetry leaves distinct, and misses further points near the edges by about 1 meV.", "Each mass is that of one parabolic band with as many electrons and the same conductivity or Seebeck coefficient.", "The values without an axis are for grains of all orientations side by side. In so low a symmetry the axes are the conductivity's principal ones, which are found anew at each doping and temperature.", "While one sign of carrier conducts, the coefficient depends on how the relaxation time changes with energy, and not on its length. The second set of values has scattering in proportion to the density of states, which in doped crystals missed measurements by more, nearly always falling short, and sometimes had the wrong sign.", "The highest power factor is sought among the dopings of 10¹⁷ to 10²¹ per cm³ that give the coefficient the carriers' own sign, and leave the Fermi level within 0.5 eV of the gap.", "Doping only moves the Fermi level in the static crystal's bands, which is crude at 10²¹ per cm³. Phonon drag and polarons are left out, and whether the crystal can be so doped or so heated isn't calculated."], "caution": "Some of these results are doubtful; see the notes after them.", "structure": {"cell": {"a": 12.234, "b": 11.726, "c": 6.556, "beta": 101.14}, "sites": [["Bi", "4e", 0, 0.1017, 0.25], ["In", "4e", 0, 0.7136, 0.25], ["Al", "8f", 0.1892, 0.4137, 0.2978], ["S", "8f", 0.1226, 0.1018, 0.6537], ["S", "8f", 0.1267, 0.2598, 0.1056], ["S", "8f", 0.1386, 0.4256, 0.6134]], "relaxed_in": "r²SCAN", "starting_structure": "a calculated one from the Alexandria database"}, "values": {"net_doping_per_cm3": [1e+18, 1e+19, 1e+20, 1e+21], "seebeck_coefficient_microvolt_per_K": {"300 K": [-541, -344, -161, -31], "600 K": [-626, -428, -234, -61], "900 K": [-670, -471, -275, -88]}, "seebeck_coefficient_with_scattering_by_density_of_states_microvolt_per_K": {"300 K": [-485, -290, -114, 3], "600 K": [-572, -374, -182, -12], "900 K": [-619, -421, -224, -37]}, "seebeck_coefficient_by_axis_microvolt_per_K": {"best conducting": {"300 K": [-540, -343, -161, -21], "600 K": [-622, -424, -229, -45], "900 K": [-661, -462, -265, -72]}, "second": {"300 K": [-546, -350, -168, -39], "600 K": [-637, -439, -245, -68], "900 K": [-679, -481, -284, -93]}, "third": {"300 K": [-536, -339, -153, -45], "600 K": [-620, -422, -229, -85], "900 K": [-676, -478, -282, -113]}}, "conductivity_over_relaxation_time_1e18_per_ohm_m_s": {"300 K": [0.031, 0.31, 3.0, 21], "600 K": [0.026, 0.26, 2.5, 17], "900 K": [0.021, 0.2, 2.0, 14]}, "conductivity_over_relaxation_time_by_axis_1e18_per_ohm_m_s": {"best conducting": {"300 K": [0.046, 0.46, 4.4, 30], "600 K": [0.039, 0.39, 3.7, 24], "900 K": [0.029, 0.29, 2.8, 18]}, "second": {"300 K": [0.027, 0.27, 2.6, 22], "600 K": [0.024, 0.24, 2.4, 18], "900 K": [0.02, 0.2, 1.9, 14]}, "third": {"300 K": [0.02, 0.2, 1.9, 10], "600 K": [0.016, 0.16, 1.5, 9.9], "900 K": [0.012, 0.12, 1.2, 8.6]}}, "undoped_seebeck_coefficient_microvolt_per_K": {"900 K": -198}, "undoped_seebeck_coefficient_with_scattering_by_density_of_states_microvolt_per_K": {"900 K": -138}, "undoped_seebeck_coefficient_by_axis_microvolt_per_K": {"best conducting": {"900 K": -212}, "second": {"900 K": -257}, "third": {"900 K": -78}}, "undoped_conductivity_over_relaxation_time_1e18_per_ohm_m_s": {"900 K": 0.0002}, "undoped_conductivity_over_relaxation_time_by_axis_1e18_per_ohm_m_s": {"best conducting": {"900 K": 0.00025}, "second": {"900 K": 0.00021}, "third": {"900 K": 0.00013}}, "undoped_carriers_of_each_sign_per_cm3": {"900 K": 5700000000000000.0}, "fermi_level_above_the_conduction_band_bottom_eV": {"300 K": [-0.1, -0.04, 0.04, 0.21], "600 K": [-0.26, -0.14, -0.01, 0.19], "900 K": [-0.44, -0.26, -0.08, 0.16]}, "conductivity_mass_in_electron_masses": {"300 K": [0.91, 0.91, 0.95, 1.4], "600 K": [1.1, 1.1, 1.1, 1.6], "900 K": [1.4, 1.4, 1.4, 2.1]}, "seebeck_mass_in_electron_masses": {"300 K": [1.4, 1.4, 1.5, 1.0], "600 K": [1.4, 1.4, 1.4, 1.0], "900 K": [1.3, 1.3, 1.3, 1.0]}, "highest_power_factor_over_relaxation_time_1e10_W_per_m_K2_s": {"300 K": 7.8, "600 K": 16, "900 K": 18}, "doping_at_that_power_factor_per_cm3": {"300 K": 1e+20, "600 K": 2e+20, "900 K": 3e+20}, "seebeck_coefficient_at_that_power_factor_microvolt_per_K": {"300 K": -138, "600 K": -170, "900 K": -185}, "gap_of_these_bands_eV": 1.68}, "ground_state": {"method": "r²SCAN", "program": "dft", "energy_above_hull_meV_per_atom": 35, "magnetic_order": "none"}, "notes_on_the_results": {"notes": ["The bands have a gap of 1.68 eV, against a gap of 1.76 eV without spin–orbit coupling.", "Within 0.3 eV of their bottom, the conduction bands have minima at a point near k = (0.54, 0, −0.4) (2 valleys). Here k is in the reciprocal axes of the conventional cell. Valleys with a barrier of under 15 meV between them count as one.", "The undoped values hang on the gap, and the coefficient above all on the assumption that electrons and holes have the same relaxation time. At 900 K they hold only for a perfect crystal, since a real one's defects can outnumber so few carriers. At 900 K the coefficient can be tens of μV/K off, since the sums count no state over 18 kT from the Fermi level. At 300 and 600 K the gap is too wide for the sums to give them.", "The remaining notes are on the crystal's structure and ground state.", "Spin–orbit coupling narrows the gap in r²SCAN little, if at all. In our tests on such compounds of Pb, Bi or Po, that gap was typically 20 to 30% narrower than HSE06's, which may itself be too wide."]}, "run_times": {"this_property": ["r²SCAN+SOC single point with band energies, 3 runs (20 atoms, 24 k-points): from 45 s (bands at 30 k-points) to 2.6 min (bands at 168 k-points) on 16 vCPUs (Intel Xeon), summing to 4.3 min.", "BoltzTraP2, band interpolation and Boltzmann transport (20 atoms, 12 bands, 209 irreducible k-points): 5 s on 4 vCPUs (AMD EPYC).", "BoltzTraP2, band interpolation and search for valleys (20 atoms, 12 bands, 209 irreducible k-points): 3 s on 4 vCPUs (AMD EPYC).", "Together these used 69 vCPU-minutes."]}}